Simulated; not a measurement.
{"formula": "Zn2PN3", "space_group": "Cmc2_1", "property": "band gap's change with temperature", "method": {"name": "the non-adiabatic theory of Allen, Heine and Cardona, with r²SCAN's electrons and harmonic phonons from displaced atoms in a supercell, and a learned potential's thermal expansion", "program": "VASP 6.6.1, with our DFT code for the Born charges, the electronic permittivity and the expansion's effect on the gap; UPET 0.3.1 for the learned potentials; phonopy 4.13.0 to test the phonons; and our own scripts for the force constants, the longest polar waves, Fröhlich's estimate and the expansion", "known_error": "In our tests on tetrahedral group IV, III–V and II–VI semiconductors, 12 slopes near 300 K were typically 12% off measurement, mostly too gentle, and 15 zero-point shifts 40% off (most against the values in Miglio et al., arXiv:2011.12765), mostly too large in size, but other crystals may err far more: in LiH the method missed nearly all of the gap's measured fall from 0 to 300 K."}, "notes": ["Each shift, and each change of the cell, is from the static crystal, whose atoms are at rest. A band edge's shift is positive upward in energy. The edges' wave vectors are the ground state's, and a real or warm crystal may order its valleys otherwise. Excitons, spin–orbit coupling and the phonons' anharmonicity are left out.", "The thermal expansion is by the quasi-harmonic approximation to first order, in the learned potential PET-OMAD, on a structure that the potential relaxed and DFT didn't. Its strains are put on the cell that is given, and DFT gives their effect on the gap.", "Such potentials' expansions are typically 10 to 20% off measurement, and sometimes far more, and they often err on which axis expands more.", "The phonons were calculated in one supercell, of 96 atoms and with one wave vector for its electrons, and interpolated to a mesh of 18×18×16, with a correction for longer polar waves.", "A broadening of the levels by 20 meV leaves the polar phonons' part of the slope unsure by about 20%, and usually too steep.", "The interpolation has the atoms' dipoles but not their quadrupoles, which overstates the piezoelectric coupling to sound, and can steepen the gap's fall by a few hundredths of a meV/K.", "Fröhlich's binding, αħω, is what the field of the polar phonons alone would give a carrier at its band edge, and is only for comparison. Its mass is the square of the mean of √m over directions and over the edge's bands, a polar phonon's energy from the edge.", "A band edge's k is in the reciprocal vectors of the cell that is given.", "The gap at 300 K is the ground state's gap plus the shift, so it has that gap's error.", "The remaining notes are on the crystal's structure and ground state.", "The gap in r²SCAN is typically 20 to 30% too narrow, by our tests."], "structure": {"cell": {"a": 9.329, "b": 5.448, "c": 4.931}, "sites": [["Zn", "8b", 0.165, 0.1593, 0], ["P", "4a", 0, 0.3401, 0.4871], ["N", "4a", 0, 0.3811, 0.8335], ["N", "8b", 0.1445, 0.1958, 0.4043]], "relaxed_in": "r²SCAN", "starting_structure": "a calculated one from the Materials Project"}, "values": {"slope_at_300_K_meV_per_K": -0.48, "zero_point_shift_meV": -328, "shift_at_300_K_meV": -403, "change_from_0_to_300_K_meV": -75, "band_gap_at_300_K_in_r²SCAN_eV": 2.72, "by_vibrations_at_a_fixed_lattice": {"slope_at_300_K_meV_per_K": -0.37, "zero_point_shift_meV": -270, "shift_at_300_K_meV": -329}, "by_thermal_expansion": {"slope_at_300_K_meV_per_K": -0.1, "zero_point_shift_meV": -58, "shift_at_300_K_meV": -73}, "valence_edge_at_a_fixed_lattice": {"at": "a point near k = (1, 0.32, 0)", "slope_at_300_K_meV_per_K": 0.16, "zero_point_shift_meV": 138, "shift_at_300_K_meV": 164}, "conduction_edge_at_a_fixed_lattice": {"at": "Γ", "slope_at_300_K_meV_per_K": -0.21, "zero_point_shift_meV": -132, "shift_at_300_K_meV": -165}, "frohlich_coupling": {"hole": 1.3, "electron": 0.78}, "frohlich_binding_meV": {"hole": 109, "electron": 65}, "frohlich_mass_m_e": {"hole": 0.93, "electron": 0.34}, "mean_electronic_permittivity": 5.0, "mean_static_permittivity": 10.4, "mean_polar_phonon_meV": 84, "mean_phonon_meV": 58, "rms_displacement_along_one_axis_pm": {"N": {"0 K": 4.9, "300 K": 6.3}, "P": {"0 K": 3.6, "300 K": 5.1}, "Zn": {"0 K": 4.0, "300 K": 7.0}}, "volume_change_in_a_learned_potential_percent": {"0 K": 0.82, "300 K": 1.06}, "axes_change_at_300_K_in_a_learned_potential_percent": {"a": 0.46, "b": 0.29, "c": 0.31}}, "measured": ["Measured: band gap 4.2 eV (powder, N K-edge X-ray emission and absorption spectroscopy).", "Measured: band gap 3.8 eV (powder, 295 K, diffuse reflectance).", "Measured: optical gap 3.7 eV (at an unstated temperature, by diffuse reflectance spectroscopy, on a powder)."], "ground_state": {"method": "r²SCAN", "program": "our DFT code", "energy_above_hull_meV_per_atom": 0, "band_gap_eV": 3.12, "magnetic_order": "none"}, "notes_on_the_results": {"notes": ["A second learned potential, PET-MAD, gives its own expansion, likewise of a structure that it relaxed, which moves the gap by −59 meV at 0 K and −74 meV at 300 K, with a slope of −0.104 meV/K.", "Halving that mesh moves the shifts at 0 and 300 K by 9 and 3 meV, and the slope by 0.02 meV/K.", "In VASP's runs for the vibrations, the gap between the wave vectors of the ground state's edges is 3.16 eV before any shift."]}, "run_times": {"this_property": ["Our DFT code, r²SCAN single point, 8 runs (12 atoms): from 5 s (72 k-points) to 17 s (300 k-points) on 4 vCPUs, summing to 1.8 min.", "Our DFT code, r²SCAN DFPT permittivity and Born charges with their ground state (12 atoms, 72 k-points, further k-points of its own for the field's response): 8 s on 16 vCPUs (AMD EPYC).", "The learned potential PET-OMAD, relaxation, and quasi-harmonic phonons in supercells (12-atom unit cell): 87 s on 4 vCPUs (Intel Xeon).", "Our DFT code, r²SCAN single point with band energies, 9 runs (12 atoms, 72 k-points): from 8 s (bands at 16 k-points) to 14 s (bands at 53 k-points) on 4 vCPUs (AMD EPYC), summing to 98 s.", "The learned potential PET-MAD, relaxation, and quasi-harmonic phonons in supercells (12-atom unit cell): 2.9 min on 4 vCPUs (AMD EPYC)."]}}